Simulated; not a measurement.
{"formula": "CaY2O4", "space_group": "Fd-3m", "property": "infrared spectrum", "method": {"name": "r²SCAN, from the harmonic vibrations at Γ and the Born charges", "program": "dft", "known_error": "In our tests of r²SCAN on 200 measured infrared and Raman lines of 41 crystals, half of the frequencies were within 1.6% and nine in ten within 7%, soft ones worst, but no intensity was compared with a measurement."}, "notes": ["By symmetry, the optical modes are A1g + Eg + 3T2g, seen in Raman spectra alone; 4T1u, seen in infrared spectra alone; and 2A2u + 2Eu + T1g + 2T2u, seen in neither.", "Only a few kinds of bond are examined in naming a mode's motion, so it may also stretch others.", "The lines are at their harmonic, transverse frequencies. Stability away from Γ wasn't calculated. Intensities are areas, averaged over directions and for a mole of the formula as it's written. A relative one has the largest as 100, and is null where symmetry forbids the line. Only the main shares of the kinetic energy are given.", "The remaining notes are on the crystal's structure and ground state.", "The gap in r²SCAN is typically 20 to 30% too narrow, by our tests."], "structure": {"origin_choice": 2, "cell": {"a": 9.6}, "sites": [["Ca", "8a", 0.125, 0.125, 0.125], ["Y", "16d", 0.5, 0.5, 0.5], ["O", "32e", 0.263, 0.263, 0.263]], "relaxed_in": "r²SCAN", "starting_structure": "a calculated one from the Materials Project"}, "values": {"infrared_active_lines": 4, "strongest_line_cm-1": 278, "its_intensity_km_per_mol": 3137, "total_intensity_km_per_mol": 5435, "highest_polar_longitudinal_frequency_cm-1": 588, "lines": [{"frequency_cm-1": 94, "symmetry": "T2u", "relative_intensity": null, "raman_active": false, "kinetic_energy": "Y 92%"}, {"frequency_cm-1": 176, "symmetry": "T1u", "relative_intensity": 0, "raman_active": false, "kinetic_energy": "Ca 46%, Y 45%"}, {"frequency_cm-1": 191, "symmetry": "Eu", "relative_intensity": null, "raman_active": false, "kinetic_energy": "Y 100%"}, {"frequency_cm-1": 209, "symmetry": "T2g", "relative_intensity": null, "raman_active": true, "kinetic_energy": "Ca 89%"}, {"frequency_cm-1": 278, "symmetry": "T1u", "relative_intensity": 100, "raman_active": false, "kinetic_energy": "O 42%, Y 37%, Ca 20%", "motion": "stretches Y–O"}, {"frequency_cm-1": 297, "symmetry": "T1u", "relative_intensity": 29, "raman_active": false, "kinetic_energy": "O 42%, Y 40%, Ca 18%"}, {"frequency_cm-1": 309, "symmetry": "T2u", "relative_intensity": null, "raman_active": false, "kinetic_energy": "O 92%", "motion": "stretches Y–O"}, {"frequency_cm-1": 339, "symmetry": "T1g", "relative_intensity": null, "raman_active": false, "kinetic_energy": "O 100%", "motion": "stretches Y–O"}, {"frequency_cm-1": 349, "symmetry": "A2u", "relative_intensity": null, "raman_active": false, "kinetic_energy": "Y 100%"}, {"frequency_cm-1": 354, "symmetry": "Eg", "relative_intensity": null, "raman_active": true, "kinetic_energy": "O 100%", "motion": "stretches Y–O"}, {"frequency_cm-1": 401, "symmetry": "Eu", "relative_intensity": null, "raman_active": false, "kinetic_energy": "O 100%", "motion": "stretches Y–O"}, {"frequency_cm-1": 401, "symmetry": "T2g", "relative_intensity": null, "raman_active": true, "kinetic_energy": "O 89%", "motion": "stretches Ca–O and Y–O"}, {"frequency_cm-1": 405, "symmetry": "T1u", "relative_intensity": 44, "raman_active": false, "kinetic_energy": "O 83%", "motion": "stretches Y–O and Ca–O"}, {"frequency_cm-1": 491, "symmetry": "A2u", "relative_intensity": null, "raman_active": false, "kinetic_energy": "O 100%"}, {"frequency_cm-1": 514, "symmetry": "T2g", "relative_intensity": null, "raman_active": true, "kinetic_energy": "O 100%", "motion": "stretches Y–O"}, {"frequency_cm-1": 560, "symmetry": "A1g", "relative_intensity": null, "raman_active": true, "kinetic_energy": "O 100%", "motion": "stretches Ca–O and Y–O"}]}, "ground_state": {"method": "r²SCAN", "program": "dft", "energy_above_hull_meV_per_atom": 57, "magnetic_order": "none"}, "notes_on_the_results": {"notes": ["The Born charges, as means over directions and each element's atoms, are 2.43 for Ca, 3.54 for Y and −2.38 for O. A line's dipole needn't follow from the mean Born charges, since their principal values run from 3.00 to 4.64 for Y. A flat surface's strongest phonon polariton, at which the permittivity is −1, lies at 543 cm⁻¹, and most of its motion is that of lines of higher frequency than the one at 278 cm⁻¹."]}, "run_times": {"this_property": ["r²SCAN DFPT Γ-point phonons, permittivity and Born charges with their ground state (14 atoms, 4×4×4 k-mesh, further k-points of its own for the field's response): 25 s on 16 vCPUs (AMD EPYC)."]}}